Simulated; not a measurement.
{"formula": "Ba2BiSbO6", "space_group": "C2/m", "property": "doping limits", "method": {"name": "r²SCAN supercells of the charged native defects, at one k-point, corrected for their size, and set against HSE06's band edges", "program": "VASP 6.6.1, with our DFT code for the band edges and the permittivity, and pydefect 0.10.1 for the correction", "known_error": "Where two crystals' limits differed by 0.75 eV or more, the one with the lower value had reached the higher measured carrier density in 26 of 26 p-type pairs, mostly against three oxides, and 36 of 47 n-type ones, and in wide gaps the limits can be too hopeful by 0.7 eV or more."}, "notes": ["The limits are from vacancies of Ba, Bi, Sb and O; interstitial Ba, Bi, Sb and O; the antisites O on Ba, O on Bi, O on Sb, Ba on O, Bi on O, Bi on Ba, Sb on O, Sb on Ba, Sb on Bi, Ba on Bi and Bi on Sb. Net charges are in brackets, with any spin. With its electrons paired, each is taken at its usual charges, or, if it has none, at growing charges of both signs, up to one that is too great for it, and beyond 4 only as far as its ions' full charges lead. Unpaired electrons are tried where one of those states has a level for them. A listed state needn't be the defect's stable one anywhere in the gap, and at a high charge may include carriers that the host traps beside it. The supercell has 60 atoms, and its images lie 10.5 Å apart. There, at one mean-value k-point, away from Γ, VASP relaxed 138 defect structures with PBEsol, and then, with r²SCAN, each defect's best at each charge that it held. A relaxation stops, often at its first step in the second functional, once it is predicted to gain under 4 meV more in the first or 8 meV in the second, and that gain is counted. One that runs out of steps may have up to 50 meV left. The size correction (after Kumagai and Oba) uses a static permittivity of 28 to 32 by axis.", "A limit is the Fermi level at which the first of these native defects costs nothing, and says nothing of whether a dopant dissolves or is shallow.", "The remaining notes are on the crystal's structure and ground state.", "With spin–orbit coupling a gap in r²SCAN is usually too narrow, so it needn't be nearer the real one than the gap without."], "caution": "Some of these results are doubtful; see the notes after them.", "structure": {"cell": {"a": 10.465, "b": 6.041, "c": 6.094, "beta": 125.32}, "sites": [["Ba", "4i", 0.2489, 0, 0.7459], ["Bi", "2a", 0, 0, 0], ["Sb", "2d", 0, 0.5, 0.5], ["O", "4i", 0.2692, 0, 0.2141], ["O", "8j", 0.0294, 0.2666, 0.2999]], "relaxed_in": "r²SCAN", "starting_structure": "a measured one from the Crystallography Open Database"}, "values": {"host_band_gap_eV": 2.81, "p_type_limit_above_valence_band_eV": 0.18, "n_type_limit_below_conduction_band_eV": 0.87, "growth_for_these_limits": "the best for each doping"}, "ground_state": {"method": "r²SCAN", "program": "our DFT code", "energy_above_hull_meV_per_atom": 0, "magnetic_order": "none"}, "notes_on_the_results": {"notes": ["Aligned by the mean electrostatic potential, HSE06's valence-band top lies 0.41 eV below r²SCAN's, and its conduction-band bottom 0.14 eV above r²SCAN's, whose gap is 2.25 eV with the supercell's settings. These values leave out spin–orbit coupling, which narrows the ground state's gap by 0.26 eV. The chemical potentials are bounded by the crystal's competing phases, calculated in our DFT code with r²SCAN at 0 K, and by O₂ at 1000 K and 1 bar, with free energies from CODATA and the NIST-JANAF tables. Any lower form of its own formula is ignored.", "p-type limit: 0.18 eV, counted from the valence-band top into the gap. With the Fermi level there, Sb on Bi (2+) costs nothing. This is in the growth that favours p-type doping most, with chemical potentials, counted from the elements at 0 K, of −4.68 eV for Ba, −1.99 eV for Bi, −4.41 eV for Sb and −1.10 eV for O, in equilibrium with O₂ gas at 1000 K and 1 bar, solid Ba₃Bi₂O₇ (structure by analogy) and solid BaBiO₃ from the Materials Project.", "In that growth, with the Fermi level at the valence-band top, the formation energies, in the order in which the donors would pin it, are −0.35 eV for Sb on Bi (2+), −0.16 eV for the O vacancy (2+), 4.85 eV for Ba on O (4+), 1.26 eV for Bi on Ba (+), 5.48 eV for Bi on O (4+, spin 1/2), 4.26 eV for interstitial Bi (3+), 1.44 eV for the O vacancy (+, spin 1/2), 1.56 eV for Sb on Bi (+, spin 1/2), 4.90 eV for O on Sb (3+, spin 1), 8.56 eV for Sb on O (5+), 7.26 eV for Sb on O (4+, spin 1/2), 6.17 eV for interstitial Sb (3+), 6.19 eV for Bi on O (3+), 6.89 eV for Ba on O (3+, spin 1/2), 8.13 eV for Sb on O (3+), 5.63 eV for interstitial Ba (2+), 7.78 eV for Bi on O (2+, spin 1/2), 3.91 eV for Sb on Ba (+), 8.94 eV for interstitial Sb (2+, spin 1/2), 9.68 eV for Sb on O (2+, spin 1/2), 5.43 eV for O on Sb (+), 8.89 eV for Bi on O (+) and 10.71 eV for Sb on O (+). Where a defect costs more at a greater charge, by these energies it never takes that charge with the Fermi level in the gap. For a lower form of interstitial Ba (2+), interstitial Bi (2+), Ba on O (2+), a lower form of Ba on O (4+), a lower form of Bi on O (+), Bi on O (5+) and a lower form of Sb on O (5+) there is only a rough estimate from PBEsol, by which each would pin the Fermi level later. Sb on Bi (2+) has 6 O at 2.05 Å, where Bi had 6 O at 2.32 Å.", "n-type limit: 0.87 eV, counted from the conduction-band bottom into the gap. With the Fermi level there, the Bi vacancy (3−) costs nothing. This is in the growth that favours n-type doping most, with chemical potentials, counted from the elements at 0 K, of −4.10 eV for Ba, 0.00 eV for Bi, −0.41 eV for Sb and −2.29 eV for O, in equilibrium with elemental Bi, solid BaSb₂O₆ from the Materials Project and solid Ba₂Sb₂O₅ from the Materials Project.", "In that growth, with the Fermi level at the conduction-band bottom, the formation energies, in the order in which the acceptors would pin it, are −2.60 eV for the Bi vacancy (3−), −1.49 eV for the Ba vacancy (2−), −1.58 eV for O on Ba (4−), −1.10 eV for the Sb vacancy (5−), −0.10 eV for Bi on Sb (2−), 0.34 eV for interstitial O (2−), 0.24 eV for Ba on Bi (−), 1.10 eV for the Sb vacancy (4−, spin 1/2), 1.02 eV for O on Bi (3−), 2.82 eV for O on Sb (5−), 2.01 eV for O on Ba (2−), 4.60 eV for O on Sb (4−, spin 1/2), 1.24 eV for Bi on Sb (−, spin 1/2), 6.32 eV for O on Sb (3−), 7.97 eV for O on Sb (2−, spin 1/2), 5.24 eV for Sb on O (−), 5.64 eV for Bi on O (−) and 9.73 eV for O on Sb (−). For O on Bi (5−), a lower form of O on Sb (3−), a lower form of O on Sb (5−), O on Sb (7−), a lower form of O on Sb (2−, spin 1/2), a lower form of O on Sb (4−, spin 1/2), Ba on O (2−), Ba on O (4−), a lower form of Bi on O (−), Bi on O (3−), a lower form of Sb on O (−) and Sb on O (3−) there is only a rough estimate from PBEsol, by which each would pin the Fermi level later. Around the Bi vacancy (3−), its 6 nearest O (at first 2.32 Å away) move about 0.05 Å outwards.", "HSE06 often falls short in a gap this wide. DD-RSH-CAM, a hybrid whose exact exchange follows the crystal's screening in r²SCAN, puts the band edges 3.5 eV apart, by our DFT code and without spin–orbit coupling. In oxides that is often 0.5 eV or more too wide. With its edges in place of HSE06's, the same defects would give a p-type limit of 0.52 eV and an n-type limit of 1.19 eV. In our tests on four oxides and nitrides, published n-type limits lay within about 0.2 eV of DD-RSH-CAM's, and three p-type ones between the two hybrids'.", "Interstitial Bi (5+), interstitial Bi (4+), interstitial Sb (5+), interstitial Sb (4+), O on Ba (2+), O on Ba (+), O on Bi (+), O on Sb (2+), O on Sb (4+), Bi on Ba (3+), Bi on Ba (2+), Sb on O (7+), Sb on O (6+), Sb on Ba (3+), Sb on Ba (2+) and O on Bi (−) are left out, since each doesn't hold that charge here, and takes electrons from the valence band or from distant atoms. Whether a defect holds a charge was tested only in PBEsol or r²SCAN, so a state that is left out might be held with the Fermi level between r²SCAN's band edge and HSE06's. The p-type limit lies beyond r²SCAN's own band edge, so such a state could pin the Fermi level sooner. A hole or an electron in a wide orbital that is made of a band's own states is taken to move with that band's edge from r²SCAN to HSE06. The formation energies above include that change, which is 0.82 eV for O on Sb (3+, spin 1) and 0.41 eV for the Sb vacancy (4−, spin 1/2).", "The remaining notes are on the crystal's structure and ground state.", "Without spin–orbit coupling, a wide gap in r²SCAN of an oxide of Bi is typically within about 10% of the measured edge of absorption."]}, "run_times": {"this_property": ["Our DFT code, r²SCAN single point (10 atoms, 4×4×4 k-mesh): 8 s on 4 vCPUs (AMD EPYC).", "Our DFT code, HSE06 single point with band energies (10 atoms, 4×4×4 k-mesh, bands at 3 k-points): 40 s on 16 vCPUs (AMD EPYC).", "Our DFT code, r²SCAN single point with band energies (10 atoms, 5×5×5 k-mesh, bands at 4 k-points): 10 s on 4 vCPUs (AMD EPYC).", "Our DFT code, r²SCAN DFPT Γ-point phonons, permittivity and Born charges with their ground state (10 atoms, 4×4×4 k-mesh, further k-points of its own for the field's response): 22 s on 16 vCPUs (AMD EPYC).", "pydefect, finite-size charge corrections, 183 runs: 2 to 3 s each on 4 vCPUs, summing to 6.5 min.", "Our DFT code, r²SCAN DFPT permittivity and Born charges with their ground state (10 atoms, 4×4×4 k-mesh, further k-points of its own for the field's response): 17 s on 16 vCPUs (AMD EPYC).", "Our DFT code, RPA@r²SCAN dielectric matrix at one q-point with its ground state (10 atoms, 4 k-points, 656 empty bands, 150 eV screening cutoff): 11 s on 16 vCPUs (AMD EPYC).", "Our DFT code, DD-RSH-CAM single point (10 atoms, 4×4×4 k-mesh): 43 s on 16 vCPUs (AMD EPYC).", "Our DFT code, DD-RSH-CAM's screened stand-in single point with band energies (10 atoms, 4×4×4 k-mesh, bands at 3 k-points): 59 s on 16 vCPUs (AMD EPYC).", "Its runs, timed or not, include those on the perfect crystal, and any on an element, but not those behind its hull of competing phases."]}}